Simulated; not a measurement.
{"series": "Capture at the (+2/+1) level of Cl_O in α-Al₂O₃, alone and with a neighbouring defect", "what_changes": "the neighbour", "about": "These values are gathered from the members' own records, and the series may have further members that aren't given here. A pair of members is compared in the methods that have both. The methods disagree on it if two put it in opposite orders, each by more than any stated margin, and it's otherwise too close to tell if one is within that margin. Signs are counted likewise. A percentage is null where the mean size is within the margin. Agreement between methods doesn't show that they're right.", "quantities": [{"quantity": "the level above the valence band, in eV", "methods_and_checks": ["DFT, in supercells of 120 to 224 sites, with the screened hybrid HSE06, r²SCAN with 1/ε∞ of exact exchange (DD-r²SCAN), the middle-range hybrid HISS and plain r²SCAN. Each has its own band edges and its own curves, along the line between the two charges' minima. A small v is a vacancy. HSE06's levels passed their lab check, missing 55 measured ones, mostly in Si, Ge and GaN, by 0.13 eV on average (10% of the gap), while HISS's and r²SCAN's failed it. HSE06's differences within a host missed by 0.14 eV, nearly their own mean size, its only three in oxides were about 0.4 eV too shallow, and no gate oxide or silicon nitride was checked."], "members": [{"member": "Cl_O–v_Al", "note": "Its own record has further notes. The search for starts, in HSE06 or r²SCAN, met a state well under its own lowest Cl_O–v_Al(+2), at this charge or another, in which the host had rearranged further or another defect had formed. That state wasn't taken as a start.", "DD-r²SCAN": 2.02, "HISS": 1.47}, {"member": "C_O–Cl_O", "note": "+2 is never the stable charge. Its own record has further notes.", "DD-r²SCAN": 3.24, "HISS": 2.79, "r²SCAN": 1.35}, {"member": "Cl_O–N_O", "note": "Its own record has further notes.", "DD-r²SCAN": 1.89, "HISS": 1.58}, {"member": "Cl_O–O_i", "note": "Its own record has further notes. The search for starts, in HSE06 or r²SCAN, met a state well under its own lowest Cl_O–O_i(+2), at this charge or another, in which the host had rearranged further or another defect had formed. That state wasn't taken as a start.", "DD-r²SCAN": 1.84, "HISS": 1.33, "r²SCAN": 0.25}, {"member": "Cl_O–Mg_Al", "note": "+1 is never the stable charge. Its own record has further notes. In Cl_O–Mg_Al(+2), Mg has left its site. In Cl_O–Mg_Al(+1), Mg has left its site. The search for starts, in HSE06 or r²SCAN, met a state well under its own lowest Cl_O–Mg_Al(+2), at this charge or another, in which the host had rearranged further or another defect had formed. That state wasn't taken as a start.", "DD-r²SCAN": 1.77, "HISS": 1.21, "r²SCAN": 0.07}, {"member": "Cl_O–Cl_O", "note": "+1 is never the stable charge.", "DD-r²SCAN": 8.38, "HISS": 8.03, "r²SCAN": 6.39}, {"member": "Ca_Al–Cl_O", "note": "Its own record has further notes. It's outside the gap in r²SCAN.", "DD-r²SCAN": 1.29, "HISS": 0.75}, {"member": "Cl_O–Zn_Al", "note": "Its own record has further notes. In Cl_O–Zn_Al(+2), Zn has left its site. It's outside the gap in r²SCAN. The search for starts, in HSE06 or r²SCAN, met a state well under its own lowest Cl_O–Zn_Al(+2), at this charge or another, in which the host had rearranged further or another defect had formed. That state wasn't taken as a start.", "DD-r²SCAN": 1.61, "HISS": 1.04, "r²SCAN": -0.14}, {"member": "Cl_O–Ge_Al", "note": "+1 is never the stable charge. Its own record has further notes.", "DD-r²SCAN": 6.19, "HISS": 5.77, "r²SCAN": 4.11}, {"member": "Cl_O–Y_Al", "note": "Its own record has further notes. It's outside the gap in r²SCAN.", "HISS": 0.77}, {"member": "Cl_O–Zr_Al", "note": "Its own record has further notes.", "DD-r²SCAN": 6.43, "HISS": 6.02, "r²SCAN": 4.74}, {"member": "Cl_O–La_Al", "note": "Its own record has further notes. The search for starts, in HSE06 or r²SCAN, met a state well under its own lowest Cl_O–La_Al(+2), at this charge or another, in which the host had rearranged further or another defect had formed. That state wasn't taken as a start.", "DD-r²SCAN": 1.57, "HISS": 1.03, "r²SCAN": 0.01}, {"member": "Cl_O–Hf_Al", "note": "Its own record has further notes.", "DD-r²SCAN": 7.03, "HISS": 6.65, "r²SCAN": 5.25}]}, {"quantity": "the mean of the two charges' relaxation energies, in eV", "methods_and_checks": ["DFT, in supercells of 120 to 224 sites, with the screened hybrid HSE06, r²SCAN with 1/ε∞ of exact exchange (DD-r²SCAN), the middle-range hybrid HISS and plain r²SCAN. Each has its own band edges and its own curves, along the line between the two charges' minima. A small v is a vacancy. These missed their lab check: 20 in HSE06, mostly in GaN, were too large by 0.17 eV on average (53% of their mean), as an offset and not a factor, though changes within a host were good to 28%."], "members": [{"member": "Cl_O–v_Al", "note": "Its own record has further notes.", "DD-r²SCAN": 1.5, "HISS": 1.49}, {"member": "C_O–Cl_O", "note": "+2 is never the stable charge. Its own record has further notes.", "DD-r²SCAN": 2.0, "HISS": 2.01, "r²SCAN": 1.74}, {"member": "Cl_O–N_O", "note": "Its own record has further notes.", "DD-r²SCAN": 2.99, "HISS": 3.07, "r²SCAN": 2.3}, {"member": "Cl_O–O_i", "note": "Its own record has further notes. r²SCAN's rests on an extended curve.", "DD-r²SCAN": 1.73, "HISS": 1.73, "r²SCAN": 1.36}, {"member": "Cl_O–Mg_Al", "note": "+1 is never the stable charge. Its own record has further notes. In Cl_O–Mg_Al(+2), Mg has left its site. In Cl_O–Mg_Al(+1), Mg has left its site. r²SCAN's rests on an extended curve.", "DD-r²SCAN": 1.59, "HISS": 1.58, "r²SCAN": 0.91}, {"member": "Cl_O–Cl_O", "note": "+1 is never the stable charge. HSE06's, DD-r²SCAN's, HISS's and r²SCAN's rest on an extended curve.", "DD-r²SCAN": 2.99, "HISS": 3.02}, {"member": "Ca_Al–Cl_O", "note": "Its own record has further notes. HSE06's, HISS's and r²SCAN's rest on an extended curve.", "HISS": 1.73, "r²SCAN": 0.79}, {"member": "Cl_O–Zn_Al", "note": "Its own record has further notes. In Cl_O–Zn_Al(+2), Zn has left its site. HSE06's and r²SCAN's rest on an extended curve.", "DD-r²SCAN": 1.65, "HISS": 1.62, "r²SCAN": 0.88}, {"member": "Cl_O–Ge_Al", "note": "+1 is never the stable charge. Its own record has further notes.", "DD-r²SCAN": 1.98, "HISS": 1.99, "r²SCAN": 1.78}, {"member": "Cl_O–Y_Al", "note": "Its own record has further notes. HSE06's, DD-r²SCAN's, HISS's and r²SCAN's rest on an extended curve.", "DD-r²SCAN": 1.84, "HISS": 1.81, "r²SCAN": 0.93}, {"member": "Cl_O–Zr_Al", "note": "Its own record has further notes.", "DD-r²SCAN": 1.23, "HISS": 1.24, "r²SCAN": 1.14}, {"member": "Cl_O–La_Al", "note": "Its own record has further notes.", "DD-r²SCAN": 1.69, "HISS": 1.67, "r²SCAN": 0.82}, {"member": "Cl_O–Hf_Al", "note": "Its own record has further notes.", "DD-r²SCAN": 1.21, "HISS": 1.21, "r²SCAN": 1.11}]}, {"quantity": "the classical barrier to capturing an electron, in eV, where the level is in the gap and the curves give one under 2.5", "methods_and_checks": ["DFT, in supercells of 120 to 224 sites, with the screened hybrid HSE06, r²SCAN with 1/ε∞ of exact exchange (DD-r²SCAN), the middle-range hybrid HISS and plain r²SCAN. Each has its own band edges and its own curves, along the line between the two charges' minima. A small v is a vacancy. These missed their lab check: half of 16 in HSE06 were 0.12 to 2.3 eV where the measured activation energy is under 0.09, so a high one doesn't show that the real capture is slow."], "members": [{"member": "Cl_O–v_Al", "note": "Its own record has further notes. HSE06's is not found, as the level stops moving. In HSE06 the carrier moves to other atoms on the way to the conduction band, and the curves follow it."}, {"member": "C_O–Cl_O", "note": "+2 is never the stable charge. Its own record has further notes. HSE06's is over 2.5."}, {"member": "Cl_O–N_O", "note": "Its own record has further notes."}, {"member": "Cl_O–O_i", "note": "Its own record has further notes. HSE06's is over 2.5."}, {"member": "Cl_O–Mg_Al", "note": "+1 is never the stable charge. Its own record has further notes. In Cl_O–Mg_Al(+2), Mg has left its site. In Cl_O–Mg_Al(+1), Mg has left its site. HSE06's is over 2.5."}, {"member": "Cl_O–Cl_O", "note": "+1 is never the stable charge. HSE06's, DD-r²SCAN's, HISS's and r²SCAN's rest on an extended curve."}, {"member": "Ca_Al–Cl_O", "note": "Its own record has further notes. HSE06's is over 2.5."}, {"member": "Cl_O–Zn_Al", "note": "Its own record has further notes. In Cl_O–Zn_Al(+2), Zn has left its site. HSE06's is over 2.5."}, {"member": "Cl_O–Ge_Al", "note": "+1 is never the stable charge. Its own record has further notes. HSE06's, DD-r²SCAN's, HISS's and r²SCAN's rest on an extended curve."}, {"member": "Cl_O–Y_Al", "note": "Its own record has further notes. HSE06's is over 2.5."}, {"member": "Cl_O–Zr_Al", "note": "Its own record has further notes. HSE06's, DD-r²SCAN's, HISS's and r²SCAN's rest on an extended curve."}, {"member": "Cl_O–La_Al", "note": "Its own record has further notes. HSE06's is over 2.5."}, {"member": "Cl_O–Hf_Al", "note": "Its own record has further notes. HSE06's, DD-r²SCAN's and HISS's rest on an extended curve."}]}, {"quantity": "the classical barrier to capturing a hole, in eV, where the level is in the gap and the curves give one under 2.5", "methods_and_checks": ["DFT, in supercells of 120 to 224 sites, with the screened hybrid HSE06, r²SCAN with 1/ε∞ of exact exchange (DD-r²SCAN), the middle-range hybrid HISS and plain r²SCAN. Each has its own band edges and its own curves, along the line between the two charges' minima. A small v is a vacancy. These missed their lab check: half of 16 in HSE06 were 0.12 to 2.3 eV where the measured activation energy is under 0.09, so a high one doesn't show that the real capture is slow."], "members": [{"member": "Cl_O–v_Al", "note": "Its own record has further notes. DD-r²SCAN's rests on an extended curve.", "DD-r²SCAN": 0.06, "HISS": 0.0}, {"member": "C_O–Cl_O", "note": "+2 is never the stable charge. Its own record has further notes. HSE06's is not found, as the level stops moving.", "r²SCAN": 0.0}, {"member": "Cl_O–N_O", "note": "Its own record has further notes.", "DD-r²SCAN": 0.03}, {"member": "Cl_O–O_i", "note": "Its own record has further notes. HSE06's, DD-r²SCAN's, HISS's and r²SCAN's rest on an extended curve.", "DD-r²SCAN": 0.0, "HISS": 0.04}, {"member": "Cl_O–Mg_Al", "note": "+1 is never the stable charge. Its own record has further notes. In Cl_O–Mg_Al(+2), Mg has left its site. In Cl_O–Mg_Al(+1), Mg has left its site. DD-r²SCAN's and r²SCAN's rest on an extended curve.", "DD-r²SCAN": 0.01, "HISS": 0.02}, {"member": "Cl_O–Cl_O", "note": "+1 is never the stable charge. HSE06's is over 2.5."}, {"member": "Ca_Al–Cl_O", "note": "Its own record has further notes. HISS's rests on an extended curve.", "DD-r²SCAN": 0.01}, {"member": "Cl_O–Zn_Al", "note": "Its own record has further notes. In Cl_O–Zn_Al(+2), Zn has left its site.", "DD-r²SCAN": 0.0, "HISS": 0.05}, {"member": "Cl_O–Ge_Al", "note": "+1 is never the stable charge. Its own record has further notes."}, {"member": "Cl_O–Y_Al", "note": "Its own record has further notes. HSE06's and DD-r²SCAN's rest on an extended curve.", "DD-r²SCAN": 0.03}, {"member": "Cl_O–Zr_Al", "note": "Its own record has further notes. HSE06's is over 2.5."}, {"member": "Cl_O–La_Al", "note": "Its own record has further notes. DD-r²SCAN's and HISS's rest on an extended curve.", "DD-r²SCAN": 0.0, "HISS": 0.05}, {"member": "Cl_O–Hf_Al", "note": "Its own record has further notes. HSE06's is over 2.5."}]}]}